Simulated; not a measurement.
{"material": "amorphous Sb₂₉Ge₂₇Te₃₆Se₈", "family": "selector and phase-change alloys", "design": {"base": "Te", "second": "Se", "second_percent": 8, "third": "Ge", "third_percent": 27, "fourth": "Sb", "fourth_percent": 29}, "nominal_atomic_percent": {"Ge": 27.0, "Sb": 29.0, "Se": 8.0, "Te": 36.0}, "method": "One cell of this glass, which learned potentials quenched from the melt and DFT then relaxed. One cell's values scatter about the glass's. The melts were cooled under a load, which was chosen to bring six trial glasses near their measured densities. So fast a quench leaves more disorder than a real glass has, and the composition may really crystallise or unmix. VASP then calculated the cells in r²SCAN+rVV10 at one k-point, without spin. A cell counts as relaxed if no force is over 0.15 eV/Å. A learned potential proposes how the ions follow a strain or a field, and directions in which it slides are pinned. That can leave one cell's modulus a fifth too high. The moduli are Voigt's averages, an upper bound. Neighbours are counted within 0.4 Å of the sum of their covalent radii but not across four-membered rings, and their means are over the atoms. The mean bond length averages each kind of bond's median. The formation energy is from the elements' crystals and molecules, whose runs had their own cutoff and k-meshes, with no correction. The electrons' responses are plain r²SCAN's. The spectrum is of independent electrons on a finer mesh, with the empty bands raised by HSE06's shift. Tauc's line is fitted where α is 100,000 to 400,000 per cm. The index is at 1550 nm, from that spectrum alone. The index leaves out the defects' absorption, below the Tauc gap or under 0.25 eV in r²SCAN. A nearly gapless cell's index can be a fifth from the others'.", "check_against_measurements": {"summary": "Against measurements on chalcogenide films and glasses, this method's mean error, and its root-mean-square error in a change, were: density 3% low and 4% (32 cases, and 1 with no value); Young's modulus 14% low and 20% (32 cases); index 7% high and 11% (18 cases); dielectric constant κ 4% high and 24% (8 cases, and 2 with no value); Tauc gap 22% low and 29% (27 cases). Over amorphous materials of all sorts, they were 1% high and 2% for 50 bond lengths, and 1% high and 13% for 53 coordination numbers. Between like materials the Tauc gap did no better than predicting no change. There were too few cases to judge dielectric constant κ. No formation energy or thermal conductivity was compared.", "properties": {"density": {"bar": "met", "least_change_taken_as_resolved": "10%"}, "Young's modulus": {"bar": "missed, with an error in a change of 20%, against a bar of 13% and 44% for predicting no change", "least_change_taken_as_resolved": "22%"}, "refractive index": {"bar": "missed, with an error in a change of 11%, against a bar of 3.5% and 22% for predicting no change", "least_change_taken_as_resolved": "13%"}, "mean bond length": {"bar": "missed, with an error in a change of 2.7% among films, against a bar of 2% and 22% for predicting no change", "least_change_taken_as_resolved": "4%"}, "mean coordination number": {"bar": "missed, with an error in a change of 13% (15% among films), against a bar of 10% and 69% for predicting no change", "least_change_taken_as_resolved": "17%"}}, "failed": {"Tauc gap, between like materials": "an error in a change of 29%, against a bar of 9% and 24% for predicting no change"}}, "atoms_in_the_cell": {"Ge": 26, "Sb": 28, "Se": 8, "Te": 35}, "density_g_per_cm3": 5.579, "youngs_modulus_gpa": 27.163, "mean_coordination": 2.866, "mean_bond_length_angstrom": 2.716, "formation_energy_ev_per_atom": 0.022, "bulk_modulus_gpa": 21.0, "shear_modulus_gpa": 10.574, "failures": [], "structure_from_the_learned_potential": {"cubic_cell_side_angstrom": 14.523, "positions_angstrom": {"Ge": [[7.238, 13.904, 1.047], [2.292, 7.906, 3.26], [10.456, 5.226, 4.574], [1.999, 1.347, 12.719], [11.297, 1.241, 8.774], [3.82, 6.492, 0.102], [8.693, 6.035, 1.445], [13.112, 2.318, 11.841], [0.417, 12.18, 7.678], [10.138, 1.51, 4.738], [8.173, 7.311, 13.938], [2.307, 9.812, 4.836], [4.277, 9.806, 6.335], [13.93, 5.657, 4.294], [5.78, 7.175, 13.216], [3.851, 13.043, 2.795], [0.54, 14.487, 8.782], [0.543, 4.976, 13.486], [9.346, 12.218, 3.402], [13.636, 12.405, 4.198], [1.643, 11.946, 3.674], [3.794, 4.099, 1.064], [1.314, 5.199, 5.806], [3.48, 14.065, 11.719], [10.449, 7.885, 11.003], [12.038, 5.218, 8.168]], "Sb": [[8.779, 1.029, 12.15], [3.251, 10.896, 8.602], [7.676, 4.464, 9.599], [10.703, 11.821, 7.408], [6.96, 1.193, 7.805], [0.688, 0.679, 0.41], [5.055, 7.226, 6.778], [5.963, 3.906, 7.249], [8.894, 9.894, 14.128], [12.879, 1.413, 4.83], [10.549, 9.491, 5.619], [14.134, 12.821, 13.657], [1.601, 7.112, 7.719], [11.093, 12.148, 11.43], [6.189, 11.499, 5.549], [6.527, 5.644, 2.956], [12.867, 8.14, 12.228], [8.068, 9.84, 4.025], [7.889, 3.038, 3.416], [0.997, 3.394, 11.344], [5.907, 1.697, 1.73], [3.178, 11.228, 14.454], [6.399, 8.037, 9.201], [4.638, 13.99, 7.576], [2.09, 2.765, 6.56], [5.552, 12.253, 9.696], [9.526, 3.551, 1.065], [3.709, 8.528, 10.131]], "Se": [[3.402, 13.85, 0.543], [2.883, 0.469, 9.445], [12.947, 14.264, 2.823], [3.992, 8.392, 1.641], [12.824, 13.126, 6.474], [12.26, 6.474, 5.859], [9.263, 6.147, 12.183], [9.582, 13.762, 1.578]], "Te": [[10.969, 3.195, 10.622], [1.166, 3.976, 1.291], [6.567, 1.937, 10.535], [3.272, 5.648, 4.201], [12.519, 5.591, 13.447], [1.767, 11.912, 12.0], [14.154, 6.414, 9.563], [12.517, 1.684, 14.267], [7.395, 10.791, 8.029], [9.103, 13.712, 5.59], [12.44, 3.777, 3.126], [11.711, 9.723, 14.301], [10.583, 7.234, 2.714], [14.233, 2.377, 8.028], [7.359, 3.24, 13.836], [11.63, 10.822, 3.344], [5.21, 9.611, 12.373], [7.498, 6.979, 5.284], [0.238, 9.247, 6.303], [9.926, 2.899, 7.024], [3.956, 3.082, 13.093], [0.579, 10.812, 1.086], [4.676, 0.62, 4.091], [9.415, 13.861, 9.76], [8.928, 10.096, 11.293], [1.802, 13.634, 5.836], [7.138, 13.368, 13.02], [1.834, 7.207, 13.073], [3.487, 4.104, 8.646], [14.323, 7.518, 2.484], [12.546, 10.666, 9.589], [6.05, 11.706, 1.972], [13.492, 14.353, 10.976], [5.473, 5.717, 10.984], [10.051, 7.156, 8.533]]}}, "structure_relaxed_by_dft": {"cubic_cell_side_angstrom": 14.571, "positions_angstrom": {"Ge": [[7.274, 13.99, 0.988], [2.37, 7.887, 3.346], [10.478, 5.302, 4.637], [2.022, 1.281, 12.786], [11.343, 1.345, 8.799], [3.89, 6.492, 0.143], [8.711, 6.023, 1.502], [13.202, 2.313, 11.88], [0.355, 12.233, 7.753], [10.387, 1.716, 4.744], [8.194, 7.271, 14.007], [2.349, 9.838, 4.881], [4.329, 9.797, 6.381], [13.968, 5.753, 4.407], [5.812, 7.212, 13.259], [3.995, 12.809, 2.815], [0.567, 14.559, 8.788], [0.599, 4.925, 13.588], [9.442, 12.468, 3.406], [13.758, 12.582, 4.335], [1.669, 11.924, 3.629], [3.913, 4.082, 1.049], [1.302, 5.217, 5.883], [3.477, 14.025, 11.743], [10.463, 7.875, 11.052], [12.085, 5.18, 8.219]], "Sb": [[8.765, 1.023, 12.099], [3.298, 10.931, 8.628], [7.62, 4.432, 9.632], [10.685, 11.927, 7.42], [6.997, 1.139, 7.741], [0.75, 0.609, 0.506], [5.153, 7.205, 6.767], [6.075, 3.874, 7.148], [8.883, 9.874, 14.223], [13.176, 1.616, 4.815], [10.528, 9.627, 5.546], [14.093, 12.904, 13.689], [1.6, 7.136, 7.827], [11.051, 12.174, 11.513], [6.185, 11.607, 5.652], [6.469, 5.674, 2.928], [12.905, 8.205, 12.221], [8.066, 10.154, 3.898], [7.692, 3.039, 3.498], [1.059, 3.374, 11.425], [5.814, 1.685, 1.7], [2.926, 11.105, 14.447], [6.335, 7.995, 9.294], [4.672, 13.957, 7.521], [2.038, 2.718, 6.443], [5.63, 12.298, 9.712], [9.496, 3.49, 1.212], [3.673, 8.593, 10.221]], "Se": [[3.351, 13.655, 0.576], [2.926, 0.43, 9.474], [12.972, 14.386, 2.903], [3.996, 8.42, 1.673], [12.833, 13.271, 6.624], [12.275, 6.576, 5.925], [9.257, 6.135, 12.201], [9.639, 13.894, 1.495]], "Te": [[11.054, 3.253, 10.684], [1.284, 3.925, 1.359], [6.53, 1.871, 10.476], [3.319, 5.615, 4.296], [12.647, 5.64, 13.502], [1.642, 11.972, 11.968], [14.207, 6.457, 9.656], [12.675, 1.749, 14.345], [7.457, 10.792, 8.049], [9.252, 13.948, 5.599], [12.537, 3.918, 3.152], [11.705, 9.816, 14.28], [10.503, 7.355, 2.835], [14.321, 2.428, 8.065], [7.394, 3.25, 13.954], [11.653, 11.012, 3.372], [5.234, 9.66, 12.426], [7.527, 7.09, 5.216], [0.264, 9.211, 6.358], [9.966, 3.04, 7.088], [4.064, 2.977, 13.128], [0.326, 10.759, 0.935], [4.632, 0.481, 4.033], [9.466, 13.9, 9.747], [8.912, 10.081, 11.389], [1.664, 13.651, 5.786], [7.158, 13.446, 13.006], [1.883, 7.157, 13.198], [3.569, 3.978, 8.501], [14.44, 7.539, 2.57], [12.46, 10.684, 9.624], [6.196, 11.671, 1.681], [13.519, 14.414, 10.947], [5.416, 5.695, 11.017], [10.092, 7.114, 8.591]]}}, "run_times": ["melt and quench on a learned NEP in LAMMPS, and an anneal on PET-MAD-S 1.6, 6 runs (97 to 103 atoms): 742 to 1,004 s each on 4 vCPUs (AMD EPYC, Intel Xeon).", "r²SCAN+rVV10 relaxation in VASP, 6 runs (97 to 103 atoms): 581 to 1,488 s each on 16 vCPUs (AMD EPYC, Intel Xeon).", "r²SCAN response to a field in VASP, 2 runs (97 to 103 atoms): 3,346 to 7,053 s each on 16 vCPUs (AMD EPYC, Intel Xeon).", "r²SCAN+rVV10 elastic constants in VASP, 6 runs (97 to 103 atoms): 1,036 to 1,810 s each on 16 vCPUs (AMD EPYC, Intel Xeon).", "HSE06 levels in VASP, 4 runs (97 to 103 atoms): 207 to 329 s each on 16 vCPUs (AMD EPYC).", "r²SCAN optical spectrum in VASP, 4 runs (97 to 103 atoms): 575 to 787 s each on 16 vCPUs (AMD EPYC, Intel Xeon).", "r²SCAN response to a field in VASP, with no result, 2 runs: 78 to 79 s each on 16 vCPUs (AMD EPYC, Intel Xeon).", "r²SCAN+rVV10 force constants in VASP (103 atoms): 409 s on 16 vCPUs (AMD EPYC)."]}